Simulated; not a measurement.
{"formula": "In3Sn4", "space_group": "I4/mmm", "property": "Mössbauer parameters", "of": {"nucleus": "119Sn"}, "method": {"name": "r²SCAN", "program": "dft", "known_error": "In our tests its isomer shifts missed 27 measured ones by 0.12 mm/s on average, and its splittings were typically a quarter off, and too large for tin(II)."}, "notes": ["The parameters are for atoms at rest. Velocities are for the γ ray of 23.87 keV. The splitting has the sign of eQVzz, for the excited level's tabulated quadrupole moment Q of −132 mb (Stone, IAEA, INDC(NDS)-0833, 2021). A site's number counts its element's sites in the structure's order.", "The isomer shift is against CaSnO₃ or SnO₂, from the density at the nucleus by a straight line that is fitted to the measured shifts of 27 sites. How well it ranks similar crystals hasn't been tested.", "Spin–orbit coupling is left out, which can move the gradients at and beside In and Sn. In our tests it moved some heavy elements' by next to nothing, and Bi's in Bi₂Se₃ by over half.", "The remaining notes are on the crystal's structure and ground state.", "r²SCAN puts grey tin, the reference for Sn, about 0.1 eV per atom too far below white tin, the metal (against the real difference in Mehl et al., arXiv:2010.07168). So a metal's formation energy can be about 0.1 eV too high for each Sn atom, as our fit to measured intermetallics also finds, with a wide scatter. That changes its energy above the hull only where elemental Sn is a competing phase."], "caution": "The crystal's structure or ground state is in some doubt; see the notes after the results.", "values": {"sites": {"Sn1": {"isomer_shift_mm_per_s": 2.91, "quadrupole_splitting_mm_per_s": -0.28, "Vzz_1e21_V_per_m2": 3.43, "asymmetry": 0, "Vzz_axis": "along c"}, "Sn2": {"isomer_shift_mm_per_s": 2.92, "quadrupole_splitting_mm_per_s": -0.38, "Vzz_1e21_V_per_m2": 4.64, "asymmetry": 0, "Vzz_axis": "along c"}}, "mean_isomer_shift_mm_per_s": 2.91}, "structure": {"cell": {"a": 3.236, "c": 36.162}, "sites": [["In", "2a", 0, 0, 0], ["In", "4e", 0, 0, 0.2855], ["Sn", "4e", 0, 0, 0.1433], ["Sn", "4e", 0, 0, 0.4279]], "relaxed_in": "r²SCAN", "starting_structure": "a calculated one from the Alexandria database"}, "ground_state": {"method": "r²SCAN", "program": "dft", "energy_above_hull_meV_per_atom": 135, "magnetic_order": "none"}, "notes_on_the_results": {"notes": ["At Sn1, a coarser mesh of k-points changes the quadrupole splitting by 0.03 mm/s.", "At Sn2, a coarser mesh of k-points changes the quadrupole splitting by 0.02 mm/s.", "By Löwdin's projections, Sn1's valence shell holds 1.67 s and 2.26 p electrons, of which the p orbital along the axis of Vzz holds 0.73 electrons, and the two across it 0.76 each on average; Sn2's valence shell holds 1.67 s and 2.26 p electrons, of which the p orbital along the axis of Vzz holds 0.72 electrons, and the two across it 0.77 each on average. These counts move charge from anions to cations, so they compare only between sites with like neighbours, and to about 0.03 electron. In our tests an imbalance of under 0.2 electron followed the gradient poorly. In a few test crystals an s electron was worth about +3.6 mm/s of shift, and a p electron −0.4.", "The remaining notes are on the crystal's structure and ground state.", "The crystal's relaxation moved far from the starting structure."]}, "run_times": {"this_property": ["r²SCAN single point with electric field gradients (7 atoms, 2,187 k-points): 25 s on 16 vCPUs (Intel Xeon).", "r²SCAN single point with electric field gradients (7 atoms, 1,024 k-points): 18 s on 4 vCPUs (Intel Xeon).", "r²SCAN single point (7 atoms, 484 k-points): 45 s on 4 vCPUs (Intel Xeon).", "Together these used 11 vCPU-minutes."]}}